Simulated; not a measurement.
{"formula": "K5UO6", "space_group": "C2/m", "property": "relaxed structure and formation energy", "method": {"name": "r²SCAN", "program": "dft", "known_error": "On compounds of Pa to Cm in our tests, with or without rVV10, it missed over 50 measured formation enthalpies by 0.07 to 0.08 eV per atom and 147 volumes by 2.2% on average. Its competing phases and elements may have used any of our builds. Put on one zero, their energies agreed within 0.13 meV per atom in nine of ten, but about one magnetic run in fifty ended in another state."}, "notes": ["A learned potential took the relaxation's first steps, and DFT finished it. No distortion of lower symmetry was looked for, except any that an order of spins or orbitals brings, so the crystal may be unstable against one.", "The values with spin–orbit coupling rest on a further run, with no atom moved and the spins started along c. All the others leave it out. With Pa to Cm we haven't tested the coupling's effect on the formation energy against measurement, and it can differ much between functionals and between programs.", "In our tests the cohesive energies of Th to Cm missed by up to 1 eV per atom.", "A label such as K1 counts that element's sites, in the structure's order.", "The formation energy is relative to bcc K, α-U and O₂ molecules.", "Our list of phases has no other structure of this formula, so none was compared.", "Uranium has no stable isotope, so this crystal is radioactive.", "Its gap is called direct or indirect in the zone of the magnetic cell, which is twice as large as the crystal's primitive cell and folds its bands.", "By the formula's charges, its anions' p bands have holes, which r²SCAN tends to spread too far. A real crystal would probably trap those, on single anions or between two, and so have a wider gap.", "r²SCAN can choose the wrong magnetic order, or give one to a crystal that really has none."], "values": {"formation_energy_eV_per_atom": -2.216, "energy_above_hull_meV_per_atom": 40, "cohesive_energy_eV_per_atom": 4.45, "band_gap_eV": 0.32, "gap_is_direct": false, "least_direct_gap_eV": 0.34, "density_g_per_cm3": 4.03, "volume_Å3_per_atom": 18.18, "magnetic_order": "antiferromagnetic", "kind_of_order_is_decided_in_this_method": false, "net_moment_μB_per_formula_unit": 0.0, "formation_energy_with_spin_orbit_eV_per_atom": -2.259, "band_gap_with_spin_orbit_eV": 0.22, "dimensions_of_bonding": 3, "is_polar": false, "nearest_neighbours_Å": {"U–O": 2.05, "K–O": 2.64}, "neighbours": {"K1": "6 O (4 at 2.64 and 2 at 3.25 Å)", "K2": "6 O (2 at 2.67, 2 at 2.68 and 2 at 3.13 Å)", "K3": "6 O (2 at 2.72, 2 at 2.73 and 2 at 2.76 Å)", "U": "6 O (2 at 2.05 and 4 at 2.08 Å) [UO₆ octahedron]", "O1": "1 U at 2.05 Å and 5 K (2 at 2.68, 2 at 2.73 and 1 at 3.25 Å)", "O2": "1 U at 2.08 Å and 5 K (4 at 2.64 to 2.76 and 1 at 3.13 Å)"}, "shortest_distances_of_other_pairs_Å": {"K–K": 3.65, "K–U": 3.7}, "lowest_mixture_of_other_formulas": [{"formula": "K4UO5", "space_group": "P-1", "share_of_atoms": 0.833, "formation_energy_eV_per_atom": -2.471, "structure_is_from": "the Materials Project"}, {"formula": "K2O2", "space_group": "Cmce", "share_of_atoms": 0.167, "formation_energy_eV_per_atom": -1.18, "structure_is_from": "the Materials Project"}], "energy_above_that_mixture_meV_per_atom": 40}, "structure": {"cell": {"a": 6.481, "b": 11.09, "c": 6.465, "beta": 110.1}, "sites": [["K", "2a", 0, 0, 0], ["K", "4g", 0, 0.329, 0], ["K", "4h", 0, 0.1659, 0.5], ["U", "2d", 0, 0.5, 0.5], ["O", "4i", 0.3151, 0, 0.7018], ["O", "8j", 0.1972, 0.3703, 0.7066]], "relaxed_in": "r²SCAN", "before_relaxation": {"source": "a calculated one from the Alexandria database", "space_group": "C2/m", "cell": {"a": 6.598, "b": 11.303, "c": 6.514, "beta": 110.52}, "sites": [["K", "2a", 0, 0, 0], ["K", "4g", 0, 0.3329, 0], ["K", "4h", 0, 0.1665, 0.5], ["U", "2d", 0, 0.5, 0.5], ["O", "4i", 0.3122, 0, 0.6959], ["O", "8j", 0.1963, 0.3708, 0.705]]}}, "notes_on_the_results": {"notes": ["The hull is built from a list of measured and predicted phases of these elements, in the same method. Most of those were relaxed by a learned potential and then loosely by DFT, which in a few left the potential's cell as it was. Unlike the crystal, the competing phases and elements weren't searched for opposed orders of spins that no one atom holds, which could lower some of them.", "The relaxed crystal is itself among the listed phases, one from Alexandria.", "The magnetic order is undecided, since the lowest states are too close to rank with confidence. Each spin is spread over several atoms or lies between them. The spin density's absolute value adds up to 1.22 μB per formula unit, and the moments within atomic spheres, without their signs, to 0.88. The state that counts as parallel spins has a net moment of 1.00 μB per formula unit.", "Spin–orbit coupling changes the gap by at most a third, and on average narrows the direct gaps by under a third of the least one, so the bands are taken not to be inverted by it."]}, "run_times": {"relaxation_and_ground_state": ["The learned potential PET-OMat, first guess at the structure, which DFT may not use (12 atoms): 6 s on 4 vCPUs (AMD EPYC).", "r²SCAN single point, 7 runs (12 atoms): from 15 s (84 k-points, light settings) to 42 s (84 k-points, spin-polarised, light settings) on 4 vCPUs (Intel Xeon), summing to 3.0 min.", "r²SCAN single point, 9 runs: from 9 s (24 atoms, 48 k-points, spin-polarised, light settings) to 30 s (12 atoms, 8×8×8 k-mesh) on 16 vCPUs, summing to 2.8 min.", "r²SCAN relaxation, 3 runs (12 atoms): from 23 s (192 k-points, 2 steps) to 63 s (192 k-points, spin-polarised, 6 steps) on 16 vCPUs, summing to 1.9 min.", "r²SCAN single point, 21 runs (spin-polarised): from 17 s (12 atoms, 24 k-points, light settings) to 10 min (24 atoms, 256 k-points) on 4 vCPUs (Intel Xeon), summing to 62 min.", "r²SCAN single point with band energies (24 atoms, 96 k-points, bands at 122 k-points, spin-polarised): 2.2 min on 16 vCPUs (Intel Xeon).", "r²SCAN single point with band energies, 2 runs (24 atoms, spin-polarised): 90 s (30 k-points, bands at 11 k-points) and 3.8 min (96 k-points, bands at 55 k-points) on 4 vCPUs (Intel Xeon).", "r²SCAN+SOC single point with band energies (24 atoms, 30 k-points, bands at 11 k-points): 14 min on 4 vCPUs (Intel Xeon).", "r²SCAN+SOC single point with band energies (24 atoms, 30 k-points, with a search for the band edges over many further k-points): 30 min on 16 vCPUs (Intel Xeon).", "Together these used 16 vCPU-hours."]}}